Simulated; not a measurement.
{"formula": "MoRu5Ga4", "space_group": "P4/mmm", "property": "orbital make-up of the electronic states", "method": {"name": "r²SCAN, with Löwdin's projections of the states", "program": "our DFT code", "known_error": "In our tests on 61 crystals, our DFT code and VASP agreed within 0.05 eV on a centre and 1 point on a share nine times in ten, but another choice of orbitals often changes a share by 10 to 60% of itself, and typically moves a centre by 0.1 eV, or by 0.3 for an early metal's d and 0.7 for a metal's p."}, "notes": ["Our DFT code projects the states on free atoms' orbitals, made orthogonal by Löwdin's method, and our own script averages over energy, so counts and shares are approximate.", "A shell's centre is the mean energy of the middle 80% of its filled states, over all its element's atoms, and its marks are the means around their 10% and 90% points. Its count includes its share of the bonds, so a formally empty shell has one too.", "Energies are from the Fermi level, and states are counted down to −12 eV, or −17 for Mo 4d, Ga 4s and Ga 4p. A shell may have gaps between its marks, so its centre is a mean and needn't be a level. Weight in a distant band can pull a mark far out, and the centre too.", "Densities of states are of both spins, and are converged to about 5%, except beside narrow peaks and in dips. Those at the Fermi level are averaged over about 0.1 eV, so beside a steep edge they take in its tail.", "The rest of the states lies in shells that aren't named, such as most elements' outer s, or in no orbital, as between the atoms. Most metals' empty p shells aren't projected on, so their neighbours' counts and shares take in part of that weight."], "values": {"filled_shells": {"Mo 4d": {"electrons_per_atom": 5.0, "centre_eV": -3.34, "lower_mark_eV": -5.3, "upper_mark_eV": -0.5}, "Ru 4d": {"electrons_per_atom": 7.4, "centre_eV": -2.41, "lower_mark_eV": -5.2, "upper_mark_eV": -0.5}, "Ga 4s": {"electrons_per_atom": 0.9, "centre_eV": -7.57, "lower_mark_eV": -9.7, "upper_mark_eV": -4.5}, "Ga 4p": {"electrons_per_atom": 2.0, "centre_eV": -4.05, "lower_mark_eV": -8.0, "upper_mark_eV": -1.2}}, "states_at_the_fermi_level_per_eV_per_atom": 0.78, "mean_states_per_eV_per_atom_in_ranges_from_the_fermi_level": {"−1.5 to 0 eV": 1.01, "−0.3 to 0 eV": 0.85, "0 to 0.3 eV": 0.59, "0 to 1.5 eV": 0.48}, "shares_at_the_fermi_level_percent": {"Ru 4d": 75, "Mo 4d": 16, "Ga 4p": 6, "the rest": 3}, "states_at_the_fermi_level_per_eV_per_atom_of_its_element": {"Mo 4d": 1.21, "Ru 4d": 1.16, "Ga 4s": 0.009, "Ga 4p": 0.12}}, "structure": {"cell": {"a": 3.006, "c": 15.177}, "sites": [["Mo", "1a", 0, 0, 0], ["Ru", "1d", 0.5, 0.5, 0.5], ["Ru", "2h", 0.5, 0.5, 0.1046], ["Ru", "2h", 0.5, 0.5, 0.3012], ["Ga", "2g", 0, 0, 0.2071], ["Ga", "2g", 0, 0, 0.4017]], "relaxed_in": "r²SCAN", "starting_structure": "a calculated one from the Alexandria database"}, "ground_state": {"method": "r²SCAN", "program": "our DFT code", "energy_above_hull_meV_per_atom": 63, "magnetic_order": "none"}, "notes_on_the_results": {"notes": ["Within 1.5 eV of the Fermi level the density of states, per eV and atom and averaged over about 0.1 eV, is highest (1.20) at −1.35 eV. Within 1.5 eV of the Fermi level it is lowest (0.34) at +0.95 eV."]}, "run_times": {"this_property": ["Our DFT code, r²SCAN single point with density of states (10 atoms, 432 k-points, 2,420-point k-mesh for the density of states): 18 s on 16 vCPUs (AMD EPYC)."]}}